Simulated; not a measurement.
{"formula": "NiRhPt2", "space_group": "P4/mmm", "property": "magnetic ground state among collinear orders", "method": {"name": "r²SCAN", "program": "dft", "known_error": "On metals of V to Ni other than oxides and halides in our tests, it told rightly whether a magnet has a net moment or is an antiferromagnet in 82 of 96, made strong magnets' net moments 14% too large on average, and gave moments to 13 of 22 that have no magnetic order. Its competing phases and elements may have used any of our builds. Put on one zero, their energies agreed within 0.13 meV per atom in nine of ten, but about one magnetic run in fifty ended in another state."}, "notes": ["The moments are spins alone, and a site's is that within a sphere whose radius is about 0.4 of its atom's shortest bond.", "The values with spin–orbit coupling rest on a further run, with no atom moved and the spins started along c. All the others leave it out.", "Moments that are too large can reverse the polarisation's sign, as they do in iron.", "In our tests r²SCAN made most magnetic metals' net moments too large, a few by over half. A weak moment can be several times too large, and even a large one may not be real.", "The magnetic orders were compared without spin–orbit coupling, which is strong on Rh, and can change which is lowest."], "caution": "Some of these results are doubtful; see the notes after them.", "values": {"magnetic_order": "ferromagnetic", "kind_of_order_is_decided_in_this_method": true, "net_moment_μB_per_formula_unit": 2.77, "magnetisation_T": 0.58, "site_moments_μB": {"Ni": 1.03, "Rh": 0.97, "Pt": 0.45}, "spin_polarisation_at_fermi_level_percent": -51, "with_spin_orbit": {"sizes_of_spin_moments_μB": {"Ni": 0.97, "Rh": 0.85, "Pt": 0.41}, "net_spin_moment_μB_per_formula_unit": 2.53}, "without_it_on_the_same_k_points": {"sizes_of_spin_moments_μB": {"Ni": 1.04, "Rh": 1.01, "Pt": 0.46}, "net_spin_moment_μB_per_formula_unit": 2.83}, "list_of_orders": [{"order": "parallel spins", "energy_meV_per_magnetic_atom": 0}, {"order": "spins opposed in all of the Ni–Ni pairs at 2.71 Å and all of the Rh–Rh pairs at 2.71 Å (0.5 μB on Rh and no moment on Pt)", "energy_meV_per_magnetic_atom": 35}, {"order": "spins opposed in half of the Ni–Ni pairs at 2.71 Å and half of the Rh–Rh pairs at 2.71 Å (0.4 μB on Rh and no moment on Pt)", "energy_meV_per_magnetic_atom": 37}]}, "structure": {"cell": {"a": 2.717, "c": 7.54}, "sites": [["Ni", "1a", 0, 0, 0], ["Rh", "1b", 0, 0, 0.5], ["Pt", "2h", 0.5, 0.5, 0.2368]], "relaxed_in": "r²SCAN", "starting_structure": "a calculated one from the Alexandria database"}, "ground_state": {"method": "r²SCAN", "program": "dft", "energy_above_hull_meV_per_atom": 20}, "notes_on_the_results": {"notes": ["By their coarse meshes of k-points, the list's energies can be several meV off.", "The polarisation is averaged over about 0.1 eV, and is negative since it favours the minority spin.", "This is the lowest state found from 18 collinear starts. The list's distances and energies, per Ni or Rh atom, are from rougher runs with fewer k-points, on the structure relaxed from parallel spins. With the two compared states relaxed and with the full k-points, the best other state lies 19.8 meV per Ni or Rh atom higher. The list leaves out further states, from +45 up."]}}